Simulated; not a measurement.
{"material": "Ag₃In on AlSb(001)", "family": "metallic compounds on III–V and II–VI semiconductors", "design": {"semiconductor": "AlSb", "face": "(001)", "contact": "Ag3In"}, "name": "Ag₃In on AlSb(001)", "semiconductor": "AlSb", "semiconductor_face": "(001)", "contact": "Ag3In", "contact_structure": "relaxed from COD 1510013", "contact_space_group": "Pm-3m", "spin": "none, so any magnetic order is left out", "terminating_element": null, "segregated_element": null, "method": "Periodic cells of alternating semiconductor and contact, each with two interfaces and its own orientation of the contact, which takes the strain. The learned potential PET-MAD chose each cell's endings and arrangement. Our DFT code then relaxed all but the semiconductor's middle in r²SCAN (PAW, 480 eV). A barrier joins r²SCAN's Fermi level to the bulk's HSE06 band edges through the electrostatic potential in that middle, with spin–orbit coupling in the valence edge. It and the interface energy are means of the cell's two interfaces. The interface energy is against the bulk semiconductor and the strained contact, whose strain energy is the learned potential's, at the chemical potentials given, which are in the middle of any range that is left free, and against the pure element for any added atoms. That with no reservoir has each cell at the potentials that favour it least, of those that the two crystals allow. A relaxation has settled once its forces are under 0.12 eV/Å and the next step promises under 0.03 eV, or once they are under 0.35 eV/Å and two steps have gained under 0.03 eV.", "check_against_measurements": {"summary": "This method failed its comparison with measurements on such contacts. Against 47 published barriers of cleanly laid contacts on III–V crystals, nearly all pure metals and two on an antimony-covered face, it was 0.30 eV off (root mean square), and 0.19 eV too low on average. The difference between two contacts on one crystal was 0.22 eV off, which is worse than the 0.17 eV of predicting none, though the difference between two semiconductors under one metal did beat that. These compounds, the ordered alloys and interface energies are unchecked. So these values are this method's, and aren't known to be a real contact's.", "properties": {}}, "notes": ["every interface is clean and at 0 K; the search lets the outer 3 to 4 Å of each crystal mix, which for a reactive metal can take up most or all of the contact, as that may be only 11 Å thick", "the search is short and can miss the lowest arrangement, and the barriers have no image lowering or band bending", "the k-mesh is shifted to leave out the zone's centre, so states at a band's very edge aren't sampled; a negative barrier means that the Fermi level lies in the band, and its size is rough", "VASP supplied the band edges' small steps from the k-mesh to the true extrema, and the spin–orbit shift"], "caution": "Some of these results are doubtful; see the notes after them.", "electron_barrier_eV": 0.94, "hole_barrier_eV": 0.63, "hse06_band_gap_eV": 1.57, "interface_energy_J_per_m2": 0.64, "interface_energy_with_no_reservoir_J_per_m2": 0.78, "values_are": "means over the cells", "cells_without_a_result": 0, "barrier_standard_error_eV": 0.1, "barrier_standard_error_is": "from the 0.14 eV by which such a contact's cells usually scatter", "chemical_potentials_against_the_elements_eV": {"Al": -0.27, "Sb": -0.27, "Ag": -0.03, "In": -0.08}, "cells": [{"contact_face": "(100)", "contact_strains_percent": [4.4, 4.4], "area_angstrom2": 38.2, "formula": "Ag20Al14In8Sb16", "electron_barrier_eV": 0.85, "hole_barrier_eV": 0.72, "interface_energy_J_per_m2": 0.55, "k_mesh": [4, 4, 1], "largest_force_eV_per_angstrom": 0.026, "relaxation_settled": true, "thickest_mixed_layer_angstrom": 0.0, "contact_atoms": 28, "contact_atoms_over_3.6_angstrom_from_the_semiconductors": 20, "structure_from_the_learned_potential": {"lattice_angstrom": [[4.37, 4.37, 0.0], [-4.37, 4.37, 0.0], [-0.009, -0.02, 37.554]], "species": ["Ag", "Ag", "Ag", "Ag", "Ag", "Ag", "In", "In", "Sb", "Sb", "Al", "Al", "Sb", "Sb", "Al", "Al", "Sb", "Sb", "Al", "Al", "Sb", "Sb", "Al", "Al", "Sb", "Sb", "Al", "Al", "Sb", "Sb", "Al", "Al", "Sb", "Sb", "Al", "Al", "Sb", "Sb", "In", "In", "Ag", "Ag", "Ag", "Ag", "Ag", "Ag", "Ag", "In", "Ag", "In", "Ag", "Ag", "Ag", "Ag", "Ag", "In", "Ag", "In"], "cartesian_positions_angstrom": [[2.192, 4.363, -14.152], [-2.178, 4.363, -14.149], [0.008, 2.176, -14.028], [0.009, 6.547, -14.025], [0.005, 4.359, -12.248], [0.004, -0.011, -12.246], [2.192, 6.546, -12.033], [2.192, 2.176, -12.033], [-2.188, 4.362, -10.065], [2.182, 4.363, -10.064], [-0.004, 4.372, -8.499], [4.366, 4.373, -8.5], [0.001, 2.188, -6.966], [0.0, 6.557, -6.966], [-2.185, 2.185, -5.408], [2.185, 2.185, -5.408], [-2.185, 4.37, -3.863], [2.185, 4.37, -3.863], [0.0, 0.0, -2.318], [0.0, 4.37, -2.318], [0.0, 2.185, -0.772], [0.0, 6.555, -0.772], [2.185, 6.555, 0.772], [2.185, 2.185, 0.772], [-2.185, 4.37, 2.318], [2.185, 4.37, 2.318], [0.0, 0.0, 3.863], [0.0, 4.37, 3.863], [0.0, 2.185, 5.408], [0.0, 6.555, 5.408], [-2.186, 2.186, 6.942], [2.184, 2.186, 6.942], [2.188, 4.37, 8.501], [-2.182, 4.37, 8.501], [0.002, 8.734, 10.033], [0.002, 4.363, 10.032], [0.002, 6.549, 11.597], [0.002, 2.179, 11.598], [-2.185, 6.534, 13.563], [2.185, 6.534, 13.563], [-0.0, 4.345, 13.783], [-0.001, 8.714, 13.782], [2.186, 4.345, 15.563], [-2.185, 4.345, 15.563], [0.003, 2.158, 15.682], [0.003, 6.528, 15.684], [0.0, 8.713, 17.58], [-2.182, 6.528, 17.597], [0.0, 4.341, 17.579], [2.189, 6.529, 17.597], [2.185, 4.342, 19.546], [0.003, 6.527, 19.542], [-2.184, 4.342, 19.546], [0.003, 2.158, 19.545], [0.0, 8.712, 21.512], [-2.181, 6.527, 21.492], [-0.0, 4.342, 21.513], [2.188, 6.528, 21.492]]}, "structure_relaxed_in_r2scan": {"lattice_angstrom": [[4.37, 4.37, 0.0], [-4.37, 4.37, 0.0], [-0.009, -0.016, 37.619]], "species": ["Ag", "Ag", "Ag", "Ag", "Ag", "Ag", "In", "In", "Sb", "Sb", "Al", "Al", "Sb", "Sb", "Al", "Al", "Sb", "Sb", "Al", "Al", "Sb", "Sb", "Al", "Al", "Sb", "Sb", "Al", "Al", "Sb", "Sb", "Al", "Al", "Sb", "Sb", "Al", "Al", "Sb", "Sb", "In", "In", "Ag", "Ag", "Ag", "Ag", "Ag", "Ag", "Ag", "In", "Ag", "In", "Ag", "Ag", "Ag", "Ag", "Ag", "In", "Ag", "In"], "cartesian_positions_angstrom": [[2.193, 4.36, -14.215], [-2.178, 4.36, -14.214], [0.008, 2.175, -14.021], [0.008, 6.546, -14.02], [0.008, 4.359, -12.274], [0.007, -0.01, -12.272], [2.193, 6.547, -11.988], [2.193, 2.177, -11.988], [-2.184, 4.364, -10.027], [2.186, 4.364, -10.027], [0.001, 4.37, -8.472], [4.371, 4.37, -8.472], [0.0, 2.186, -6.942], [0.0, 6.556, -6.942], [-2.185, 2.185, -5.408], [2.185, 2.185, -5.408], [-2.185, 4.37, -3.863], [2.185, 4.37, -3.863], [0.0, 0.0, -2.318], [0.0, 4.37, -2.318], [0.0, 2.185, -0.772], [0.0, 6.555, -0.772], [2.185, 6.555, 0.772], [2.185, 2.185, 0.772], [-2.185, 4.37, 2.318], [2.185, 4.37, 2.318], [0.0, 0.0, 3.863], [0.0, 4.37, 3.863], [0.0, 2.185, 5.408], [0.0, 6.555, 5.408], [-2.185, 2.184, 6.942], [2.185, 2.184, 6.942], [2.186, 4.369, 8.475], [-2.184, 4.369, 8.475], [0.001, 8.735, 10.001], [0.001, 4.365, 10.0], [-0.0, 6.549, 11.554], [-0.0, 2.179, 11.554], [-2.186, 6.532, 13.514], [2.185, 6.533, 13.514], [-0.001, 4.348, 13.794], [-0.001, 8.717, 13.794], [2.184, 4.347, 15.54], [-2.186, 4.347, 15.54], [-0.0, 2.161, 15.73], [-0.0, 6.532, 15.731], [-0.002, 8.716, 17.625], [-2.186, 6.529, 17.601], [-0.002, 4.345, 17.624], [2.185, 6.529, 17.601], [2.183, 4.344, 19.591], [0.0, 6.528, 19.534], [-2.186, 4.344, 19.591], [0.0, 2.159, 19.536], [-0.001, 8.714, 21.503], [-2.184, 6.53, 21.528], [-0.002, 4.344, 21.504], [2.185, 6.53, 21.528]]}}, {"contact_face": "(110)", "contact_strains_percent": [4.4, -1.6], "area_angstrom2": 76.4, "formula": "Ag38Al28In16Sb32", "electron_barrier_eV": 1.04, "hole_barrier_eV": 0.53, "interface_energy_J_per_m2": 0.74, "k_mesh": [4, 2, 1], "largest_force_eV_per_angstrom": 0.05, "relaxation_settled": true, "thickest_mixed_layer_angstrom": 0.0, "contact_atoms": 54, "contact_atoms_over_3.6_angstrom_from_the_semiconductors": 39, "structure_from_the_learned_potential": {"lattice_angstrom": [[4.37, 4.37, 0.0], [-8.74, 8.74, 0.0], [-0.518, -3.648, 37.402]], "species": ["In", "Ag", "In", "Ag", "Ag", "In", "Ag", "Ag", "Ag", "Ag", "In", "Ag", "Ag", "Ag", "In", "Ag", "In", "Sb", "Sb", "Sb", "Sb", "Al", "Al", "Al", "Al", "Sb", "Sb", "Sb", "Sb", "Al", "Al", "Al", "Al", "Sb", "Sb", "Sb", "Sb", "Al", "Al", "Al", "Al", "Sb", "Sb", "Sb", "Sb", "Al", "Al", "Al", "Al", "Sb", "Sb", "Sb", "Sb", "Al", "Al", "Al", "Al", "Sb", "Sb", "Sb", "Sb", "Al", "Al", "Al", "Al", "Sb", "Sb", "Sb", "Sb", "Al", "Al", "Al", "Al", "Sb", "Sb", "Sb", "Sb", "Ag", "In", "In", "Ag", "In", "Ag", "In", "Ag", "Ag", "Ag", "Ag", "Ag", "Ag", "In", "In", "Ag", "Ag", "In", "Ag", "Ag", "Ag", "Ag", "Ag", "Ag", "Ag", "Ag", "In", "Ag", "In", "Ag", "In", "Ag", "Ag", "Ag", "Ag", "Ag", "Ag"], "cartesian_positions_angstrom": [[-2.14, 10.8, -14.86], [-4.267, 8.589, -14.789], [3.709, 5.005, -14.723], [1.518, 2.834, -14.64], [-1.328, 5.679, -14.496], [0.87, 7.794, -14.462], [-6.749, 8.98, -13.459], [-4.604, 11.121, -13.346], [-1.733, 8.352, -13.273], [1.204, 5.333, -13.001], [-3.875, 6.1, -13.051], [-0.919, 3.247, -12.903], [-0.378, 0.505, -11.932], [-4.369, 8.684, -11.899], [1.786, 2.577, -11.676], [-1.302, 6.134, -11.613], [-2.28, 10.905, -11.622], [-2.132, 3.873, -10.185], [-2.096, 8.425, -10.077], [2.011, 5.023, -9.991], [-6.613, 8.898, -9.937], [-4.248, 4.336, -8.571], [-4.307, 8.707, -8.516], [4.221, 4.443, -8.476], [-0.157, 4.391, -8.484], [0.025, 2.227, -6.921], [-0.023, 6.576, -6.942], [-4.366, 6.516, -6.988], [-4.372, 10.932, -7.003], [-2.185, 10.925, -5.408], [2.185, 2.185, -5.408], [-2.185, 2.185, -5.408], [-2.185, 6.555, -5.408], [-6.555, 8.74, -3.863], [2.185, 4.37, -3.863], [-2.185, 4.37, -3.863], [-2.185, 8.74, -3.863], [0.0, 8.74, -2.318], [-4.37, 8.74, -2.318], [0.0, 0.0, -2.318], [0.0, 4.37, -2.318], [-4.37, 6.555, -0.772], [-4.37, 10.925, -0.772], [0.0, 2.185, -0.772], [0.0, 6.555, -0.772], [-2.185, 2.185, 0.772], [-2.185, 6.555, 0.772], [-2.185, 10.925, 0.772], [2.185, 2.185, 0.772], [-2.185, 4.37, 2.318], [-2.185, 8.74, 2.318], [-6.555, 8.74, 2.318], [2.185, 4.37, 2.318], [0.0, 0.0, 3.863], [0.0, 4.37, 3.863], [-4.37, 4.37, 3.863], [-4.37, 8.74, 3.863], [0.0, 2.185, 5.408], [0.0, 6.555, 5.408], [-4.37, 6.555, 5.408], [-4.37, 10.925, 5.408], [-2.176, 10.921, 6.976], [2.185, 2.186, 6.944], [-2.184, 2.168, 6.916], [-2.197, 6.572, 6.947], [-2.192, 4.352, 8.436], [2.105, 4.377, 8.482], [-6.52, 8.76, 8.532], [-2.168, 8.729, 8.554], [4.312, 4.416, 9.937], [0.068, 8.589, 10.052], [-0.082, 4.457, 10.053], [-4.345, 8.724, 10.131], [-0.112, 2.219, 11.473], [-4.001, 6.42, 11.526], [-4.13, 11.068, 11.561], [-0.115, 6.518, 11.796], [-4.62, 8.716, 13.104], [-6.534, 10.917, 13.12], [-2.034, 2.122, 13.61], [-2.257, 7.06, 13.648], [-4.968, 5.073, 13.877], [0.265, 4.311, 13.942], [-7.367, 7.98, 13.933], [2.884, 3.995, 15.206], [-2.316, 4.535, 15.237], [-3.018, 9.68, 15.321], [-0.011, 6.83, 15.359], [0.56, 1.7, 15.396], [-5.077, 7.471, 15.535], [-5.561, 10.135, 16.723], [-2.533, 7.072, 16.744], [-1.912, 2.055, 16.785], [-7.774, 7.876, 16.797], [0.268, 4.258, 16.835], [-4.763, 4.936, 16.851], [-5.193, 7.557, 18.32], [-3.003, 9.678, 18.225], [0.636, 1.702, 18.296], [2.8, 3.903, 18.26], [-2.221, 4.56, 18.309], [-0.026, 6.763, 18.335], [-5.584, 10.134, 19.744], [-7.781, 7.914, 19.757], [0.32, 4.21, 19.845], [-1.874, 2.03, 19.822], [-2.602, 7.123, 19.67], [-4.783, 4.945, 19.743], [-3.014, 9.725, 21.095], [-5.22, 7.543, 21.154], [2.822, 3.916, 21.35], [0.633, 1.693, 21.308], [-0.036, 6.718, 21.287], [-2.192, 4.551, 21.252]]}, "structure_relaxed_in_r2scan": {"lattice_angstrom": [[4.37, 4.37, 0.0], [-8.74, 8.74, 0.0], [-0.528, -3.638, 37.453]], "species": ["In", "Ag", "In", "Ag", "Ag", "In", "Ag", "Ag", "Ag", "Ag", "In", "Ag", "Ag", "Ag", "In", "Ag", "In", "Sb", "Sb", "Sb", "Sb", "Al", "Al", "Al", "Al", "Sb", "Sb", "Sb", "Sb", "Al", "Al", "Al", "Al", "Sb", "Sb", "Sb", "Sb", "Al", "Al", "Al", "Al", "Sb", "Sb", "Sb", "Sb", "Al", "Al", "Al", "Al", "Sb", "Sb", "Sb", "Sb", "Al", "Al", "Al", "Al", "Sb", "Sb", "Sb", "Sb", "Al", "Al", "Al", "Al", "Sb", "Sb", "Sb", "Sb", "Al", "Al", "Al", "Al", "Sb", "Sb", "Sb", "Sb", "Ag", "In", "In", "Ag", "In", "Ag", "In", "Ag", "Ag", "Ag", "Ag", "Ag", "Ag", "In", "In", "Ag", "Ag", "In", "Ag", "Ag", "Ag", "Ag", "Ag", "Ag", "Ag", "Ag", "In", "Ag", "In", "Ag", "In", "Ag", "Ag", "Ag", "Ag", "Ag", "Ag"], "cartesian_positions_angstrom": [[-2.157, 10.802, -14.868], [-4.247, 8.586, -14.796], [3.704, 4.996, -14.762], [1.51, 2.822, -14.652], [-1.319, 5.678, -14.514], [0.892, 7.788, -14.464], [-6.754, 8.974, -13.49], [-4.602, 11.139, -13.369], [-1.706, 8.336, -13.304], [1.193, 5.326, -13.034], [-3.904, 6.132, -13.019], [-0.89, 3.266, -12.939], [-0.404, 0.55, -11.99], [-4.374, 8.731, -11.915], [1.828, 2.519, -11.625], [-1.314, 6.083, -11.634], [-2.277, 10.89, -11.604], [-2.151, 3.88, -10.133], [-2.116, 8.373, -10.073], [2.013, 5.022, -10.018], [-6.609, 8.852, -9.893], [-4.266, 4.355, -8.555], [-4.304, 8.699, -8.485], [4.208, 4.438, -8.467], [-0.147, 4.399, -8.479], [0.018, 2.232, -6.918], [-0.019, 6.577, -6.939], [-4.372, 6.512, -6.959], [-4.375, 10.937, -6.981], [-2.185, 10.925, -5.408], [2.185, 2.185, -5.408], [-2.185, 2.185, -5.408], [-2.185, 6.555, -5.408], [-6.555, 8.74, -3.863], [2.185, 4.37, -3.863], [-2.185, 4.37, -3.863], [-2.185, 8.74, -3.863], [0.0, 8.74, -2.318], [-4.37, 8.74, -2.318], [0.0, 0.0, -2.318], [0.0, 4.37, -2.318], [-4.37, 6.555, -0.772], [-4.37, 10.925, -0.772], [0.0, 2.185, -0.772], [0.0, 6.555, -0.772], [-2.185, 2.185, 0.772], [-2.185, 6.555, 0.772], [-2.185, 10.925, 0.772], [2.185, 2.185, 0.772], [-2.185, 4.37, 2.318], [-2.185, 8.74, 2.318], [-6.555, 8.74, 2.318], [2.185, 4.37, 2.318], [0.0, 0.0, 3.863], [0.0, 4.37, 3.863], [-4.37, 4.37, 3.863], [-4.37, 8.74, 3.863], [0.0, 2.185, 5.408], [0.0, 6.555, 5.408], [-4.37, 6.555, 5.408], [-4.37, 10.925, 5.408], [-2.174, 10.92, 6.981], [2.182, 2.181, 6.947], [-2.179, 2.17, 6.924], [-2.194, 6.57, 6.949], [-2.181, 4.354, 8.428], [2.113, 4.372, 8.472], [-6.517, 8.76, 8.526], [-2.17, 8.724, 8.547], [4.319, 4.402, 9.933], [0.073, 8.597, 10.028], [-0.069, 4.466, 10.047], [-4.345, 8.728, 10.135], [-0.092, 2.21, 11.451], [-4.003, 6.412, 11.51], [-4.098, 11.064, 11.577], [-0.071, 6.539, 11.779], [-4.59, 8.703, 13.116], [-6.513, 10.943, 13.086], [-2.046, 2.119, 13.55], [-2.231, 6.999, 13.626], [-5.037, 5.074, 13.829], [0.265, 4.314, 13.955], [-7.304, 8.031, 13.9], [2.888, 4.002, 15.171], [-2.326, 4.528, 15.218], [-3.018, 9.679, 15.339], [-0.002, 6.837, 15.382], [0.538, 1.698, 15.39], [-5.079, 7.45, 15.547], [-5.57, 10.147, 16.687], [-2.532, 7.045, 16.713], [-1.925, 2.046, 16.812], [-7.801, 7.87, 16.773], [0.26, 4.261, 16.828], [-4.74, 4.924, 16.872], [-5.227, 7.56, 18.317], [-3.001, 9.678, 18.244], [0.608, 1.723, 18.296], [2.786, 3.905, 18.263], [-2.207, 4.545, 18.338], [-0.021, 6.768, 18.36], [-5.609, 10.148, 19.748], [-7.8, 7.912, 19.758], [0.324, 4.217, 19.905], [-1.88, 2.032, 19.884], [-2.601, 7.14, 19.676], [-4.789, 4.96, 19.78], [-3.024, 9.731, 21.118], [-5.232, 7.546, 21.155], [2.821, 3.915, 21.36], [0.627, 1.674, 21.327], [-0.049, 6.733, 21.324], [-2.203, 4.582, 21.268]]}}], "notes_on_the_results": {"notes": ["in cells 1 and 2 the two interfaces together are rich in the semiconductor's anions, as the search could choose among a face's endings and add atoms; a real contact with fewer to draw on could have another barrier", "the search could add or remove atoms at the chemical potentials given, as if from a reservoir, and the interface energy includes what that gained; had the two crystals been their only source, with pure elements left over, the same cells would give 0.78 J/m², or less if those elements reacted in turn"]}, "run_times": ["structure search with the learned potential PET-MAD, 3 runs (58 to 114 atoms): 585 to 959 s each on 16 vCPUs (AMD EPYC).", "r²SCAN relaxation in our DFT code, 2 runs (58 to 114 atoms): 28 to 89 s each on 16 vCPUs (AMD EPYC).", "r²SCAN single point in our DFT code (58 atoms): 80 s on 16 vCPUs (AMD EPYC).", "r²SCAN single point in our DFT code (114 atoms): 119 s on 16 vCPUs (AMD EPYC)."]}